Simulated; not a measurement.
{"formula": "LiAlCr4S8", "space_group": "F-43m", "property": "magnetic ordering temperature, exchange couplings and magnons", "method": {"name": "r²SCAN fit to collinear orders' energies, with a classical Monte Carlo", "program": "The DFT code and UppASD 6.0.2", "known_error": "On insulators in our tests, it came within a quarter of the measured ordering temperature for 8 of 17, and was mostly too high."}, "notes": ["The couplings are from the energies of collinear orders, with the relaxed crystal held. 11 runs were made, in cells of up to 28 atoms. The k-meshes have 25 to 64 points.", "The Curie–Weiss temperature is much rougher than an ordering temperature, and can have the wrong sign where couplings compete.", "A coupling's neighbours are the number of such pairs that an atom of its first site has, on average.", "With the same couplings, quantum spins S would have mean-field and Curie–Weiss temperatures (S + 1)/S times as large as these classical ones.", "For Cr, Mn, Fe and Ni, r²SCAN's couplings are about 1.2 to 2.2 times too strong (judging by Alaei et al., arXiv:2504.15764). Classical spins order too low, which partly hides that in the temperature.", "The remaining notes are on the crystal's structure and ground state.", "r²SCAN can choose the wrong magnetic order, or give one to a crystal that really has none."], "caution": "Some of these results are doubtful; see the notes after them.", "values": {"neel_temperature_K": null, "mean_field_temperature_K": 176, "curie_weiss_temperature_K": 142, "model_keeps_the_order": true, "magnon_bandwidth_meV": 43, "fastest_magnon_speed_km_per_s": 2.2, "mean_spins_with_what_they_induce_μB": {"Cr": 3.0}, "chief_couplings": [{"pair": "Cr–Cr", "distance_Å": 3.44, "neighbours": 3, "spins": "parallel", "J_meV": 14.5}, {"pair": "Cr–Cr", "distance_Å": 3.64, "neighbours": 3, "spins": "67% opposed", "J_meV": 1.3}, {"pair": "Cr–Cr", "distance_Å": 7.08, "neighbours": 6, "spins": "67% opposed", "J_meV": -1.3}, {"pair": "Cr–Cr", "distance_Å": 7.08, "neighbours": 6, "spins": "67% opposed", "J_meV": -0.45}]}, "structure": {"cell": {"a": 10.015}, "sites": [["Li", "4a", 0, 0, 0], ["Al", "4c", 0.25, 0.25, 0.25], ["Cr", "16e", 0.6285, 0.6285, 0.6285], ["S", "16e", 0.3818, 0.3818, 0.3818], ["S", "16e", 0.8638, 0.8638, 0.8638]], "relaxed_in": "r²SCAN", "starting_structure": "a calculated one, made by putting other elements into a structure from the Materials Project or the Crystallography Open Database and relaxing it with the learned potential PET-OMat"}, "ground_state": {"method": "r²SCAN", "program": "dft", "energy_above_hull_meV_per_atom": 0, "magnetic_order": "antiferromagnetic"}, "notes_on_the_results": {"notes": ["They are fitted to E = −Σ J e·e over pairs of unit vectors, so a positive J favours parallel spins. There are 5 couplings, out to 7.1 Å, which take in those of longer bonds. Of the couplings, 1 is too small to tell from none, and taken as none. The fit misses the energies by 0.40 meV per spin, where those energies span 36 meV per spin. So large a misfit could hide weak couplings that matter, so the results are rough.", "All of one atom's couplings add up to: Cr +45.6 meV. In such a sum each counts as positive where it favours this order. In the model, parallel spins lie 4.4 meV per spin above this order, with the structure held.", "In the model this order is stable against every small turn, so no spiral, canting or other order lies lower.", "In a classical Monte Carlo (UppASD) it orders at 11 K, against 176 K in mean field. In two directions or three the order has next to no stiffness against a slow twist, since its couplings are weak there, or cancel. The Monte Carlo's figure then rests on what little holds the order together, and on the shape of the sample that was simulated, so it isn't given as a value. Whether and where the real crystal orders would also depend on quantum fluctuations and on the anisotropy, which is left out.", "The magnons are from linear spin-wave theory without anisotropy. The long waves' speed in the slowest direction couldn't be settled.", "The remaining notes are on the crystal's structure and ground state.", "Without a U, the gap in r²SCAN of a compound with moments on an open d shell can be several times too narrow."]}, "run_times": {"this_property": ["r²SCAN single point, 8 runs (spin-polarised): from 26 s (14 atoms, 4×4×4 k-mesh) to 56 s (28 atoms, 36 k-points) on 4 vCPUs (Intel Xeon), summing to 5.7 min.", "r²SCAN single point, 3 runs (28 atoms, spin-polarised): from 16 s (36 k-points) to 26 s (25 k-points) on 16 vCPUs (Intel Xeon), summing to 66 s.", "UppASD, classical Heisenberg Monte Carlo temperature scan with the model's ground state and spin waves (8 spins and 72 couplings per cell, supercells of some thousands of spins): 22 s on 16 vCPUs (Intel Xeon).", "Together these used 46 vCPU-minutes."]}}